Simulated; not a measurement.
{"material": "HfO2 with Al on 12.5% of the cation sites and compensating vacancies on 3.12% of the O sites, with the dopants filling adjacent cation planes in turn, normal to the polar phase's a axis, stress-free", "series": ["HfO2 with 4 Al on cation sites and 2 anion vacancies, in a cell of 32 formula units, stress-free: the dopants' arrangement changes", "HfO2 with 4 X on cation sites and 2 anion vacancies, in a cell of 32 formula units, with the dopants filling adjacent cation planes in turn, normal to the polar phase's a axis, stress-free: the element X changes"], "method": "Plane-wave PAW DFT in our DFT code, with static nuclei, in a neutral periodic cell of 32 formula units, Hf28Al4O62. Structures were searched with the learned potential PET-MAD, which also proposed the steps, and relaxed on r²SCAN+rVV10's forces at the k-point (¼, ¼, ¼). Values in r²SCAN, PBEsol and LDA are each relaxed again in that functional, on its own lattice, and HSE06's are single points on the r²SCAN+rVV10 structures. Energies, gaps and charges are taken on four k-points that include Γ, after a search for lower electronic states, which also tries spin in the main method, and in the others if the gap is narrow. A gap is between the last filled and the first empty level there, a defect's included. The smooth cutoff is centred at 570 eV, or 510 eV in HSE06. The cell's edges are free and its angles held, but for the monoclinic phase's own. The polar phase's long axis is a, its polar and spacer layers alternate along b, and its polar axis is c. Space groups are those of the pure oxides. Each phase was tested for a plateau by relaxing its atoms further, towards 0.001 eV/Å, and then its cell if they moved, and any fall of over 0.5 meV per formula unit was kept. Coordinations are Hoppe's effective ones, with their weighted bond lengths. PET-MAD tried each compensating vacancy or guest anion on each site in turn, separately in each stress-free phase. With several such vacancies that reaches only a few of their arrangements, so a phase's lowest one may lie several to tens of meV per formula unit under the one that is given. The search for the tetragonal phase leans against forms in which Hf and Zr lose their eighth bond, and of two searches for a sevenfold phase, one that keeps it whole is preferred to one that half collapses. Two cells' levels are lined up by the mean electrostatic potential at their O atoms. There is no vibrational, surface or interface energy.", "known_errors": ["The checks against measurements give mean differences, for r²SCAN+rVV10 unless another method is named. Our marks were set beforehand. A value's is in brackets, and changes between compositions or stresses have to be within 50% of their size, with 80% going the right way.", "The polar phase's lattice constants, against measured ones of HfO2 with Ce, Y or Zr and of ZrO2: 0.6% off on 16 values (mark 1%). This met our marks.", "The HSE06 gap, against a film of Hf0.5Zr0.5O2: 6% too high on 1 value (mark 10%). This met our marks.", "The tetragonal phase's energy over the monoclinic's at 0 K, against the heats of that change in hot HfO2 and ZrO2: 28% too high on 2 values (mark 30%); the change is 98% off. This missed our marks.", "Whether the dopants with which one lab found a high remanent polarisation (Y, La, Sr, Ba, Nd, Sm and Er) favour polar over monoclinic HfO2, at 6.25%, more than those with a low one (Al, Ga, In, Mg, Co and Ni): 42 of 42 pairs go the right way. This met our marks. The order within either group wasn't tested.", "Which way HfO2's phases move with more Y, Sr, Ba, Mg or Ce, against experiment: 5 of 6 go the right way. This met our marks. The wrong one is Mg's.", "Other dopants weren't checked, nor the effects of vacancies or strain.", "VASP's r²SCAN+rVV10 differs by 6% on 23 energies (of 36 meV per formula unit on average).", "In undoped crystals, on 33 energies (of 47 meV per formula unit on average), the differences from the RPA are 6% for r²SCAN+rVV10, 33% for r²SCAN, 13% for PBEsol, 35% for LDA and 50% for HSE06.", "A doped cell's stress-free phases are searched twice, the second time harder. So a lower form may remain.", "Another quasi-random arrangement of the dopants changed 84 energies between phases by 24% on average, and 28 meV per formula unit at most."], "doubts": ["Some of these results are doubtful; see the notes after them."], "energy_over_the_polar_phase_meV_per_formula_unit": {"monoclinic (P2₁/c)": {"r²SCAN+rVV10": -61.4, "r²SCAN": -69.5, "PBEsol": -72.9, "LDA": -68.8, "HSE06": -74.8, "methods_agree_on_the_sign": "yes"}, "antipolar orthorhombic (Pbca)": {"r²SCAN+rVV10": -0.1, "r²SCAN": 11.0, "PBEsol": 6.2, "LDA": 0.6, "HSE06": 17.9, "methods_agree_on_the_sign": "too close to tell"}, "tetragonal (P4₂/nmc)": {"r²SCAN+rVV10": 9.8, "r²SCAN": 14.9, "PBEsol": 7.2, "LDA": -0.8, "HSE06": 13.9, "methods_agree_on_the_sign": "too close to tell"}, "non-polar orthorhombic (Pbcn)": {"r²SCAN+rVV10": 23.4, "r²SCAN": -6.9, "PBEsol": 24.8, "HSE06": -22.0, "methods_agree_on_the_sign": "no among these, but there is no value in LDA"}}, "lowest_of_these": {"r²SCAN+rVV10": "monoclinic", "r²SCAN": "monoclinic", "PBEsol": "monoclinic", "LDA": "monoclinic", "HSE06": "monoclinic"}, "changes": {"from": "HfO2 with Al on 12.5% of the cation sites and compensating vacancies on 3.12% of the O sites, stress-free", "the polar phase's own energy, in meV per formula unit": {"r²SCAN+rVV10": -23.6, "r²SCAN": -24.4, "PBEsol": -23.9, "LDA": -24.6, "HSE06": -27.3, "methods_agree_on_the_sign": "yes"}, "the monoclinic (P2₁/c) phase's energy over the polar phase's, in meV per formula unit": {"r²SCAN+rVV10": -8.5, "r²SCAN": -10.5, "PBEsol": -8.7, "LDA": -9.0, "HSE06": -13.6, "methods_agree_on_the_sign": "yes", "note": "In the other case a lower cell wasn't counted."}, "the antipolar orthorhombic (Pbca) phase's energy over the polar phase's, in meV per formula unit": {"r²SCAN+rVV10": 3.6, "r²SCAN": 3.8, "PBEsol": 8.9, "LDA": 9.5, "HSE06": 5.0, "methods_agree_on_the_sign": "yes", "note": "In the other case a lower cell wasn't counted."}, "the tetragonal (P4₂/nmc) phase's energy over the polar phase's, in meV per formula unit": {"r²SCAN+rVV10": 57.2, "r²SCAN": 62.6, "PBEsol": 52.9, "LDA": 50.7, "HSE06": 66.5, "methods_agree_on_the_sign": "yes", "note": "In the other case the tetragonal cell has lost many of its eighth bonds, and a lower cell wasn't counted."}, "the non-polar orthorhombic (Pbcn) phase's energy over the polar phase's, in meV per formula unit": {"r²SCAN+rVV10": 6.4, "r²SCAN": 8.3, "PBEsol": 7.8, "HSE06": 12.2, "methods_agree_on_the_sign": "yes among these, but there is no value in LDA", "note": "In the other case a lower cell wasn't counted. Its record lists a further doubt on this."}, "the polar phase's gap, in eV": {"r²SCAN+rVV10": 0.29, "r²SCAN": 0.27, "PBEsol": 0.26, "LDA": 0.28, "HSE06": 0.33, "methods_agree_on_the_sign": "yes", "note": "In the other case a lower cell wasn't counted."}, "the polar phase's last filled and first empty levels, in eV": {"HSE06": [0.01, 0.34]}}, "phases": {"polar orthorhombic (Pca2₁)": {"search": "PET-MAD relaxed 243 starts, of which 188 kept this phase, and r²SCAN+rVV10 refined 2.", "r²SCAN+rVV10": {"a_b_c_A": [5.236, 4.985, 5.039], "volume_per_cation_site_A3": 32.88, "by_element": {"Al": {"coordination": 4.8, "bond_A": 1.873, "bader_charge_e": 2.59}, "Hf": {"coordination": 6.4, "bond_A": 2.116, "bader_charge_e": 2.73}, "O": {"coordination": 3.2, "bond_A": 2.082, "bader_charge_e": -1.4}}, "mean_anion_shifts_from_fluorite_A": {"tetragonal_along_a": 0.37, "polar_along_c": 0.184, "antipolar_along_c": 0.257}, "rms_shift_from_the_pure_phase_A": 0.26}, "r²SCAN": {"a_b_c_A": [5.264, 4.996, 5.055]}, "PBEsol": {"a_b_c_A": [5.232, 4.988, 5.038]}, "LDA": {"a_b_c_A": [5.174, 4.948, 4.993]}, "gap_eV": {"r²SCAN+rVV10": 4.64, "r²SCAN": 4.7, "PBEsol": 4.13, "LDA": 4.09, "HSE06": 5.84}, "lowest_sites_found": [{"what": "anion vacancy", "bonded_sites": ["Al", "Al", "Hf", "Hf"], "nearest_dopant_A": 2.1, "nearest_vacancy_A": 5.7}, {"what": "anion vacancy", "bonded_sites": ["Al", "Al", "Hf"], "nearest_dopant_A": 2.0, "nearest_vacancy_A": 5.7}]}, "monoclinic (P2₁/c)": {"search": "PET-MAD relaxed 171 starts, of which 169 kept this phase, and r²SCAN+rVV10 refined 2.", "r²SCAN+rVV10": {"a_b_c_A": [5.211, 5.084, 5.115], "angles_deg": [90.0, 90.0, 99.6], "volume_per_cation_site_A3": 33.41, "by_element": {"Al": {"coordination": 5.2, "bond_A": 1.909, "bader_charge_e": 2.59}, "Hf": {"coordination": 6.6, "bond_A": 2.118, "bader_charge_e": 2.72}, "O": {"coordination": 3.3, "bond_A": 2.088, "bader_charge_e": -1.4}}}, "r²SCAN": {"a_b_c_A": [5.247, 5.103, 5.12], "angles_deg": [90.0, 90.0, 99.8]}, "PBEsol": {"a_b_c_A": [5.221, 5.087, 5.116], "angles_deg": [90.0, 90.0, 99.9]}, "LDA": {"a_b_c_A": [5.163, 5.042, 5.077], "angles_deg": [90.0, 90.0, 99.8]}, "gap_eV": {"r²SCAN+rVV10": 4.53, "r²SCAN": 4.52, "PBEsol": 3.93, "LDA": 3.91, "HSE06": 5.66}, "last_filled_and_first_empty_levels'_shifts_from_the_polar_phase_eV": {"HSE06": [0.12, -0.05]}, "lowest_sites_found": [{"what": "anion vacancy", "bonded_sites": ["Al", "Al", "Hf"], "nearest_dopant_A": 2.0, "nearest_vacancy_A": 2.8}, {"what": "anion vacancy", "bonded_sites": ["Al", "Al", "Hf"], "nearest_dopant_A": 2.0, "nearest_vacancy_A": 2.8}]}, "antipolar orthorhombic (Pbca)": {"search": "PET-MAD relaxed 187 starts, of which 181 kept this phase, and r²SCAN+rVV10 refined 18.", "r²SCAN+rVV10": {"a_b_c_A": [5.175, 4.975, 4.996], "volume_per_cation_site_A3": 32.16, "by_element": {"Al": {"coordination": 5.0, "bond_A": 1.898, "bader_charge_e": 2.59}, "Hf": {"coordination": 6.6, "bond_A": 2.124, "bader_charge_e": 2.73}, "O": {"coordination": 3.3, "bond_A": 2.09, "bader_charge_e": -1.4}}}, "r²SCAN": {"a_b_c_A": [5.185, 4.99, 5.012]}, "PBEsol": {"a_b_c_A": [5.176, 4.976, 4.996]}, "LDA": {"a_b_c_A": [5.133, 4.934, 4.95]}, "gap_eV": {"r²SCAN+rVV10": 4.42, "r²SCAN": 4.45, "PBEsol": 3.88, "LDA": 3.86, "HSE06": 5.56}, "last_filled_and_first_empty_levels'_shifts_from_the_polar_phase_eV": {"HSE06": [0.09, -0.19]}, "lowest_sites_found": [{"what": "anion vacancy", "bonded_sites": ["Al", "Al", "Hf", "Hf"], "nearest_dopant_A": 2.2, "nearest_vacancy_A": 2.6}, {"what": "anion vacancy", "bonded_sites": ["Al", "Al", "Hf", "Hf"], "nearest_dopant_A": 2.2, "nearest_vacancy_A": 2.6}]}, "tetragonal (P4₂/nmc)": {"search": "PET-MAD relaxed 251 starts, of which 191 kept this phase, and r²SCAN+rVV10 refined 18.", "r²SCAN+rVV10": {"a_b_c_A": [5.131, 5.055, 5.01], "volume_per_cation_site_A3": 32.49, "by_element": {"Al": {"coordination": 4.4, "bond_A": 1.85, "bader_charge_e": 2.59}, "Hf": {"coordination": 6.5, "bond_A": 2.124, "bader_charge_e": 2.73}, "O": {"coordination": 3.1, "bond_A": 2.083, "bader_charge_e": -1.4}}, "rms_shift_from_the_pure_phase_A": 0.33, "share_of_Hf_and_Zr_with_eight_bonds_of_those_that_vacancies_allow": 0.57}, "r²SCAN": {"a_b_c_A": [5.153, 5.066, 5.022]}, "PBEsol": {"a_b_c_A": [5.127, 5.057, 5.009]}, "LDA": {"a_b_c_A": [5.069, 5.017, 4.967]}, "gap_eV": {"r²SCAN+rVV10": 4.9, "r²SCAN": 4.92, "PBEsol": 4.36, "LDA": 4.33, "HSE06": 6.1}, "last_filled_and_first_empty_levels'_shifts_from_the_polar_phase_eV": {"HSE06": [-0.06, 0.2]}, "lowest_sites_found": [{"what": "anion vacancy", "bonded_sites": ["Al", "Hf", "Hf", "Hf"], "nearest_dopant_A": 2.0, "nearest_vacancy_A": 6.0}, {"what": "anion vacancy", "bonded_sites": ["Al", "Hf", "Hf", "Hf"], "nearest_dopant_A": 2.0, "nearest_vacancy_A": 6.0}]}, "non-polar orthorhombic (Pbcn)": {"search": "PET-MAD relaxed 171 starts, of which 168 kept this phase, and r²SCAN+rVV10 refined 4.", "r²SCAN+rVV10": {"a_b_c_A": [5.597, 4.879, 5.149], "volume_per_cation_site_A3": 35.15, "by_element": {"Al": {"coordination": 4.7, "bond_A": 1.866, "bader_charge_e": 2.59}, "Hf": {"coordination": 5.8, "bond_A": 2.077, "bader_charge_e": 2.73}, "O": {"coordination": 2.8, "bond_A": 2.046, "bader_charge_e": -1.4}}}, "r²SCAN": {"a_b_c_A": [5.654, 4.869, 5.174]}, "PBEsol": {"a_b_c_A": [5.601, 4.883, 5.147]}, "gap_eV": {"r²SCAN+rVV10": 4.62, "r²SCAN": 4.67, "PBEsol": 4.17, "HSE06": 5.86}, "last_filled_and_first_empty_levels'_shifts_from_the_polar_phase_eV": {"HSE06": [-0.17, -0.15]}, "lowest_sites_found": [{"what": "anion vacancy", "bonded_sites": ["Al", "Al", "Hf"], "nearest_dopant_A": 2.0, "nearest_vacancy_A": 5.3}, {"what": "anion vacancy", "bonded_sites": ["Al", "Al", "Hf"], "nearest_dopant_A": 2.0, "nearest_vacancy_A": 5.3}]}}, "r²SCAN+rVV10_structure_of_the_polar_phase": {"cell_A": [[10.473, 0.0, 0.0], [0.0, 9.97, 0.0], [0.0, 0.0, 10.078]], "fractional_positions": {"Al": "0.0645 0.0418 0.0359; 0.0193 0.9651 0.5363; 0.9486 0.2691 0.2266; 0.9743 0.7317 0.7420", "Hf": "0.9846 0.2290 0.7315; 0.0089 0.5152 0.9932; 0.0161 0.5042 0.4901; 0.9834 0.7556 0.2487; 0.2478 0.9935 0.2595; 0.2263 0.0007 0.7574; 0.2680 0.2484 0.9972; 0.2586 0.2615 0.5256; 0.2238 0.5086 0.2386; 0.2311 0.5145 0.7485; 0.2601 0.7448 0.9898; 0.2622 0.7433 0.4973; 0.5207 0.0110 0.9982; 0.5078 0.0131 0.5003; 0.4730 0.2533 0.2622; 0.4921 0.2406 0.7481; 0.5139 0.5026 0.9991; 0.5250 0.5102 0.5058; 0.4784 0.7342 0.2453; 0.4886 0.7412 0.7505; 0.7310 0.0000 0.2528; 0.7372 0.0056 0.7344; 0.7761 0.2351 0.9869; 0.7750 0.2342 0.4791; 0.7355 0.5073 0.2508; 0.7518 0.4981 0.7549; 0.7461 0.7421 0.0079; 0.7701 0.7446 0.5054", "O": "0.1735 0.1358 0.1369; 0.1306 0.1177 0.6108; 0.1146 0.1531 0.8777; 0.0611 0.4011 0.1623; 0.1801 0.4007 0.4078; 0.0926 0.3802 0.6465; 0.1798 0.4180 0.9255; 0.1279 0.6501 0.1136; 0.1107 0.6454 0.3653; 0.1468 0.6263 0.6063; 0.1027 0.6512 0.8545; 0.0714 0.9197 0.1794; 0.1650 0.9172 0.4341; 0.0638 0.8802 0.6882; 0.1609 0.9148 0.9372; 0.4100 0.1052 0.1367; 0.3344 0.1295 0.3826; 0.3852 0.1105 0.6294; 0.3627 0.1025 0.8792; 0.3207 0.3499 0.1702; 0.4299 0.3467 0.4424; 0.3295 0.3496 0.6896; 0.4366 0.3365 0.9270; 0.3791 0.6057 0.1165; 0.3591 0.6097 0.3696; 0.3941 0.6141 0.6195; 0.3623 0.6079 0.8689; 0.3191 0.8385 0.1641; 0.4138 0.8639 0.4020; 0.3178 0.8432 0.6743; 0.4276 0.8458 0.9203; 0.6625 0.1264 0.1113; 0.6032 0.1364 0.3658; 0.6389 0.1455 0.6136; 0.6165 0.1405 0.8676; 0.5665 0.4063 0.1781; 0.6807 0.4020 0.4193; 0.5813 0.4079 0.6804; 0.6842 0.4082 0.9260; 0.6298 0.6363 0.1289; 0.6117 0.6483 0.3788; 0.6492 0.6381 0.6310; 0.6107 0.6405 0.8788; 0.5763 0.8894 0.1605; 0.6773 0.9075 0.4286; 0.5676 0.9048 0.6655; 0.6896 0.9054 0.9116; 0.9347 0.1489 0.0841; 0.8600 0.1301 0.3248; 0.8929 0.0892 0.5918; 0.8597 0.1157 0.8444; 0.8139 0.3532 0.1551; 0.9340 0.3456 0.3959; 0.8314 0.3411 0.6466; 0.9208 0.3743 0.8798; 0.8799 0.6135 0.1256; 0.8621 0.6119 0.3778; 0.9036 0.6026 0.6321; 0.8665 0.6525 0.8756; 0.8298 0.8573 0.1557; 0.9278 0.8542 0.4268; 0.8276 0.8363 0.6812"}}, "notes_on_the_results": {"doubts": ["The cell that is listed as tetragonal is so only on average. It has distorted with the cell's own period, and only 57% of the Hf and Zr that could have eight bonds keep them. An undistorted tetragonal phase would lie higher.", "In LDA, the Pbcn phase relaxed to a structure nearer to the tetragonal phase. It ended 0.40 Å rms from the pure tetragonal phase, with 7 atoms over 0.7 Å from its sites, and 22% of the way to the polar phase."]}, "run_times": ["one phase's search with PET-MAD, and its r²SCAN+rVV10 relaxations in our DFT code, 10 runs (94 atoms): 415 to 3,969 s each on 8 vCPUs (AMD EPYC, AMD EPYC 9755, Intel Xeon).", "tighter r²SCAN+rVV10 relaxations of the phases in our DFT code, 5 runs (94 atoms): 74 to 305 s each on 8 vCPUs (AMD EPYC, Intel Xeon).", "r²SCAN+rVV10 single points in our DFT code, with a search for lower electronic states and Bader charges (94 atoms): 2,176 s on 8 vCPUs (Intel Xeon).", "the phases, bands and saddle relaxed again in r²SCAN, in our DFT code, with steps from PET-MAD (94 atoms): 4,218 s on 8 vCPUs (Intel Xeon).", "tighter r²SCAN relaxations of the phases in our DFT code (94 atoms): 240 s on 8 vCPUs (AMD EPYC).", "r²SCAN single points in our DFT code, with a search for lower electronic states (94 atoms): 1,412 s on 8 vCPUs (Intel Xeon).", "the phases, bands and saddle relaxed again in PBEsol, in our DFT code, with steps from PET-MAD (94 atoms): 1,504 s on 8 vCPUs (AMD EPYC).", "tighter PBEsol relaxations of the phases in our DFT code (94 atoms): 316 s on 8 vCPUs (Intel Xeon).", "PBEsol single points in our DFT code, with a search for lower electronic states (94 atoms): 240 s on 8 vCPUs (Intel Xeon).", "the phases, bands and saddle relaxed again in LDA, in our DFT code, with steps from PET-MAD (94 atoms): 7,205 s on 8 vCPUs (Intel Xeon).", "tighter LDA relaxations of the phases in our DFT code (94 atoms): 161 s on 8 vCPUs (AMD EPYC).", "LDA single points in our DFT code, with a search for lower electronic states (94 atoms): 244 s on 8 vCPUs (AMD EPYC).", "HSE06 single points in our DFT code, with a search for lower electronic states (94 atoms): 5,294 s on 16 vCPUs (Intel Xeon).", "HSE06 single points in our DFT code, with a search for lower electronic states, 2 runs (94 atoms): 13 to 109 s each on one H100."]}